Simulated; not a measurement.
{"title": "The residual resistivity of TaC (rock salt) with Mo on sites of Ta, 12.0 for each 100 of all its sites, which is 24% of its Ta sites", "composition, at.%": {"Ta": 38.0, "C": 50.0, "Mo": 12.0}, "the perfect crystal": "TaC (rock salt), Fm-3m (225)", "series": ["The residual resistivity of TaC (rock salt) with Mo on sites of Ta", "The residual resistivity of TaC (rock salt) with defects, about 12 for each 100 of all the crystal's sites", "The residual resistivity of carbides with Mo on sites of the other element, about 12 for each 100 of all the crystal's sites"], "method": "The Kubo–Greenwood formula, summed by our own script on the levels and velocities of plane-wave PAW DFT in VASP 6.6.1, in r²SCAN, PBEsol and LDA, all on structures that PBEsol relaxed at 520 eV on 2×2×2 k-points. Each method has one self-consistent run on each cell, on 8 other inequivalent k-points, at 400 eV, with a Gaussian smearing of 0.1 eV and the PBE PAW datasets C, Mo and Ta. The runs have no spin, and no moments were tried. A periodic cell conducts perfectly by itself, so each one's conductivity, as a mean over directions, was summed with an added scattering rate η of 0.1 to 0.5 eV (a Lorentzian's half width), and fitted to 1/(ρ + aη) + cη. The result is the cells' mean ρ, and the extrapolation is our own. The atoms are at rest, so it leaves out phonons, as well as grain boundaries, surfaces, spin–orbit coupling and localisation beyond the cell.", "structures found by": "Three supercells of different shapes each had 104 Ta and 104 C sites. In each, 25 random Ta atoms were replaced by Mo. Each cell was shaken and relaxed on the learned potential PET-MAD, and PBEsol then relaxed its atoms and its cell. The disorder is frozen in, and wasn't annealed. We didn't calculate whether the crystal would hold so much, or would hold it in this form, so a real film may instead have other defects, clusters or a second phase.", "our tests": "We compared about 680 of our results with about 3 defects for each 100 sites, in PBEsol, with the dilute limit by another method and program, which they needn't match exactly. In hosts with ample carriers, about 530 defects with no spin gave a median of 0.99 times that limit, with four fifths between 0.78 and 1.22 times, and all between 0.3 and 2.5. Another 70 weak scatterers, whose limit is under 5 µΩ·cm, gave 0.8 to 2.3 times, and 34 that were run with spin 0.2 to 1.9. In semimetals and other hosts with few carriers, 46 gave 0.1 to 3.3 times. That leaves out the cases that we call unresolved and ten whose guests lay in another place, and no larger amount was compared. The functionals share these errors, so their spread is no bound on them.", "lab check": "This method narrowly passed its lab check on crystals. r²SCAN (or PBEsol, for three with moments) was off by a factor of 1.32 on average, where our limit for passing is 1.35, against the measured residual resistivities of 21 crystals with 2 to 26% of vacancies or solutes. It gave 0.6 to 1.3 times the measured value, but 3.5 times for one nitride whose perfect crystal is unstable. It put in the right order all ten pairs that differ only in amount, and whose measured values differ by over 20%. None had interstitials or exchanged atoms, and none was of NiAl, TiN, Ru, Mo, Rh or Ir.", "results": {"r²SCAN": {"the residual resistivity, in µΩ·cm": 74.0, "the same from each cell alone, µΩ·cm": [86.7, 55.7, 79.4], "the same from η of 0.2 to 0.6 eV, µΩ·cm": 77.3, "the same for the perfect crystal, which should give zero, µΩ·cm": 0.1, "states at the Fermi level, per eV and atom": 0.29, "the perfect crystal's states there": 0.31}, "PBEsol": {"the residual resistivity, in µΩ·cm": 68.0, "the same from each cell alone, µΩ·cm": [80.8, 53.5, 69.7], "the same from η of 0.2 to 0.6 eV, µΩ·cm": 71.4, "the same for the perfect crystal, which should give zero, µΩ·cm": 0.1, "states at the Fermi level, per eV and atom": 0.31, "the perfect crystal's states there": 0.32}, "LDA": {"the residual resistivity, in µΩ·cm": 67.2, "the same from each cell alone, µΩ·cm": [80.0, 52.6, 69.0], "the same from η of 0.2 to 0.6 eV, µΩ·cm": 70.7, "the same for the perfect crystal, which should give zero, µΩ·cm": 0.1, "states at the Fermi level, per eV and atom": 0.31, "the perfect crystal's states there": 0.32}}, "the methods' range, as % of their mean": 10, "the resistivity over the number of defects for each 100 of all the sites, µΩ·cm": {"r²SCAN": 6.2, "PBEsol": 5.7, "LDA": 5.6}, "each element's rough share of the states at the Fermi level within the atoms' spheres, in r²SCAN, %": {"Ta": 51, "C": 14, "Mo": 34}, "the relaxed cells, in PBEsol": {"density, g/cm³": 13.2, "the perfect crystal's density, g/cm³": 14.6, "swelling over the perfect crystal with as many sites, % by volume (unsure by 0.5 points or more)": -1.3, "the largest principal strain of any cell against the perfect crystal, at equal volumes, % (unsure by up to 2 points)": 0.2, "rms move of the atoms from their sites, Å": 0.06, "shortest and typical distance from an atom of the first element to the nearest of the second, Å": {"Mo–Mo": [2.81, 2.91], "Mo–Ta": [2.94, 3.01], "Mo–C": [2.07, 2.14], "Ta–Ta": [3.04, 3.09], "Ta–C": [2.14, 2.18], "C–C": [2.98, 3.09]}}, "the first cell": {"vectors, Å": [[6.647, -8.863, 6.635], [-11.046, -6.623, 0.0], [4.431, -6.645, -11.054]], "atoms, Å": [["C", -2.17, -17.82, -4.39], ["C", -2.19, -8.83, -8.84], ["C", 6.66, -15.52, -2.19], ["C", 8.88, -13.3, -2.19], ["C", 0.03, -17.7, -2.21], ["C", 2.28, -11.08, -6.62], ["C", 4.44, -8.86, -6.64], ["C", -4.41, -13.29, -6.65], ["C", 0.01, -15.5, -4.41], ["C", 2.16, -13.26, -4.45], ["C", 4.48, -11.08, -4.41], ["C", -4.43, -15.44, -4.43], ["C", 2.25, -15.5, -2.2], ["C", 4.49, -13.29, -2.16], ["C", 6.66, -11.1, -2.22], ["C", -2.17, -15.5, -2.23], ["C", -4.4, -8.82, -6.62], ["C", 4.45, -15.52, -0.02], ["C", 6.66, -13.3, -0.02], ["C", -2.18, -17.71, -0.01], ["C", -2.15, -11.06, -6.65], ["C", -0.02, -8.83, -6.63], ["C", 2.22, -6.66, -6.65], ["C", -6.64, -11.05, -6.63], ["C", -2.19, -13.32, -4.41], ["C", -0.01, -11.06, -4.42], ["C", 2.22, -8.91, -4.4], ["C", 4.45, -6.64, -4.42], ["C", -4.43, -11.05, -4.4], ["C", 0.04, -13.28, -2.22], ["C", 2.25, -11.08, -2.22], ["C", 4.45, -8.86, -2.22], ["C", -4.4, -13.27, -2.22], ["C", 0.05, -15.49, 0.0], ["C", 2.24, -13.27, -0.02], ["C", 4.43, -11.09, -0.01], ["C", -4.39, -15.49, -0.01], ["C", -4.43, -6.63, -4.43], ["C", 4.43, -13.25, 2.25], ["C", 6.65, -11.09, 2.21], ["C", -2.17, -15.49, 2.23], ["C", -2.19, -8.81, -4.43], ["C", -0.02, -6.64, -4.42], ["C", 2.22, -4.44, -4.41], ["C", -6.63, -8.84, -4.41], ["C", -2.19, -11.07, -2.23], ["C", 0.0, -8.86, -2.23], ["C", 2.22, -6.64, -2.21], ["C", -6.62, -11.07, -2.21], ["C", -2.22, -13.28, -0.01], ["C", 0.02, -11.07, 0.0], ["C", 2.23, -8.86, 0.0], ["C", 4.44, -6.66, 0.0], ["C", -4.41, -11.05, -0.01], ["C", 0.03, -13.28, 2.24], ["C", 2.23, -11.07, 2.2], ["C", 4.43, -8.87, 2.24], ["C", -4.41, -13.27, 2.23], ["C", -6.63, -6.63, -2.22], ["C", 2.24, -13.3, 4.42], ["C", 4.4, -11.07, 4.42], ["C", -4.4, -15.47, 4.43], ["C", -4.39, -8.83, -2.23], ["C", -2.2, -6.63, -2.23], ["C", 0.01, -4.43, -2.21], ["C", -8.79, -8.84, -2.2], ["C", -2.21, -8.85, -0.01], ["C", 0.01, -6.63, 0.0], ["C", 2.24, -4.43, -0.04], ["C", -6.67, -8.81, -0.01], ["C", -2.21, -11.07, 2.21], ["C", 0.01, -8.86, 2.24], ["C", 2.22, -6.63, 2.24], ["C", -6.63, -11.05, 2.25], ["C", -2.2, -13.29, 4.42], ["C", -0.01, -11.05, 4.41], ["C", 2.23, -8.85, 4.45], ["C", 4.42, -6.62, 4.45], ["C", 0.02, -17.71, -6.63], ["C", -6.62, -4.35, 0.06], ["C", 6.67, -17.69, -4.41], ["C", 8.9, -15.56, -4.41], ["C", 0.03, -19.93, -4.41], ["C", -4.41, -6.64, -0.01], ["C", -2.21, -4.42, -0.01], ["C", -0.03, -2.22, 0.0], ["C", -8.82, -6.65, -0.01], ["C", -4.43, -8.84, 2.21], ["C", -2.21, -6.63, 2.22], ["C", 0.02, -4.42, 2.22], ["C", -4.41, -15.47, -8.83], ["C", 2.22, -15.49, -6.62], ["C", 4.46, -13.29, -6.62], ["C", 6.64, -11.06, -6.66], ["C", -2.19, -15.45, -6.68], ["C", 2.22, -17.7, -4.41], ["C", 4.48, -15.5, -4.4], ["C", 6.59, -13.2, -4.43], ["C", -2.19, -13.28, -8.85], ["C", 0.02, -11.05, -8.86], ["C", 2.23, -8.86, -8.83], ["C", 4.44, -6.66, -8.84], ["C", -4.41, -11.06, -8.85], ["C", 0.01, -13.27, -6.63], ["Mo", 6.73, -15.41, -4.38], ["Mo", 8.79, -13.46, -4.36], ["Mo", -2.22, -17.62, -6.48], ["Mo", 4.28, -13.33, -4.39], ["Mo", 6.78, -10.94, -4.42], ["Mo", 6.75, -13.36, -2.38], ["Mo", 0.16, -11.0, -6.64], ["Mo", 2.17, -8.88, -6.57], ["Mo", -2.23, -15.61, -4.49], ["Mo", 2.26, -13.33, -2.29], ["Mo", 2.3, -15.34, -0.01], ["Mo", 4.51, -13.34, 0.13], ["Mo", -4.42, -11.09, -6.6], ["Mo", -2.29, -11.06, -4.5], ["Mo", 2.26, -6.73, -4.45], ["Mo", -0.08, -13.29, -0.04], ["Mo", -2.3, -6.52, -4.51], ["Mo", 0.04, -13.25, 4.54], ["Mo", 2.11, -11.13, 4.43], ["Mo", -6.53, -8.91, -2.13], ["Mo", 0.02, -2.2, -2.22], ["Mo", -6.62, -11.1, -0.01], ["Mo", 2.26, -4.37, 2.07], ["Mo", -8.93, -8.88, 0.02], ["Mo", -6.64, -6.48, -0.07], ["Ta", 6.69, -13.23, -6.57], ["Ta", 2.3, -19.93, -4.46], ["Ta", 4.47, -17.7, -4.43], ["Ta", -0.01, -13.26, -8.85], ["Ta", 2.2, -11.07, -8.81], ["Ta", 4.45, -8.88, -8.83], ["Ta", -0.04, -15.53, -6.62], ["Ta", 2.23, -13.3, -6.65], ["Ta", 4.44, -11.09, -6.61], ["Ta", -0.01, -17.71, -4.41], ["Ta", 2.25, -15.45, -4.41], ["Ta", 0.02, -19.93, -2.21], ["Ta", 2.25, -17.73, -2.17], ["Ta", 4.46, -15.43, -2.23], ["Ta", -4.38, -13.25, -8.85], ["Ta", -2.19, -11.07, -8.8], ["Ta", 0.02, -8.87, -8.81], ["Ta", 2.2, -6.64, -8.86], ["Ta", -4.34, -15.52, -6.59], ["Ta", -2.21, -13.22, -6.6], ["Ta", 4.44, -6.63, -6.62], ["Ta", 0.0, -13.26, -4.44], ["Ta", 2.22, -11.1, -4.42], ["Ta", 4.38, -8.83, -4.44], ["Ta", -2.2, -17.71, -2.22], ["Ta", 0.04, -15.46, -2.19], ["Ta", 4.46, -11.14, -2.24], ["Ta", 0.08, -17.71, -0.01], ["Ta", 6.62, -11.1, 0.01], ["Ta", -2.24, -8.9, -6.61], ["Ta", 0.01, -6.63, -6.59], ["Ta", 2.18, -4.41, -6.6], ["Ta", -4.37, -13.25, -4.44], ["Ta", 0.04, -8.86, -4.46], ["Ta", -4.38, -15.49, -2.25], ["Ta", -2.18, -13.27, -2.21], ["Ta", 0.03, -11.08, -2.19], ["Ta", 2.23, -8.83, -2.21], ["Ta", 4.41, -6.64, -2.22], ["Ta", -2.19, -15.5, 0.02], ["Ta", 2.23, -11.13, -0.03], ["Ta", 4.44, -8.84, 0.0], ["Ta", -2.2, -17.67, 2.2], ["Ta", 0.03, -15.48, 2.2], ["Ta", 2.22, -13.27, 2.23], ["Ta", 4.45, -11.07, 2.23], ["Ta", -6.6, -11.05, -4.44], ["Ta", -4.41, -8.86, -4.45], ["Ta", -0.02, -4.44, -4.41], ["Ta", -4.41, -11.04, -2.18], ["Ta", -2.21, -8.85, -2.24], ["Ta", 0.03, -6.66, -2.24], ["Ta", 2.21, -4.4, -2.21], ["Ta", -4.4, -13.26, 0.01], ["Ta", -2.17, -11.06, 0.01], ["Ta", 0.01, -8.85, 0.01], ["Ta", 2.23, -6.64, 0.03], ["Ta", -4.4, -15.5, 2.23], ["Ta", -2.17, -13.29, 2.21], ["Ta", 0.02, -11.08, 2.19], ["Ta", 2.2, -8.89, 2.22], ["Ta", 4.4, -6.62, 2.2], ["Ta", -2.17, -15.53, 4.44], ["Ta", 4.41, -8.88, 4.46], ["Ta", -4.44, -6.65, -2.19], ["Ta", -2.18, -4.42, -2.23], ["Ta", -4.43, -8.85, -0.02], ["Ta", -2.19, -6.65, 0.03], ["Ta", 0.03, -4.4, 0.0], ["Ta", -4.45, -11.06, 2.19], ["Ta", -2.18, -8.85, 2.21], ["Ta", 0.03, -6.62, 2.19], ["Ta", -4.46, -13.25, 4.44], ["Ta", -2.15, -11.06, 4.42], ["Ta", 0.05, -8.81, 4.47], ["Ta", -4.46, -4.44, -0.04], ["Ta", -2.2, -2.2, -0.03], ["Ta", 0.03, -0.05, -0.02], ["Ta", -6.66, -8.87, 2.13]]}, "run_times": ["relaxations with the learned potential PET-MAD, and not DFT, 4 runs (208 atoms): 38 to 42 s each on 4 vCPUs (AMD EPYC).", "PBEsol relaxation, in VASP, 8 runs (208 atoms): 468 to 5,383 s each on 32 vCPUs (AMD EPYC, Intel Xeon).", "r²SCAN single point with optical matrix elements, in VASP, 6 runs (208 atoms): 1,004 to 2,701 s each on 32 vCPUs (AMD EPYC, Intel Xeon).", "PBEsol single point with optical matrix elements, in VASP, 6 runs (208 atoms): 798 to 1,789 s each on 32 vCPUs (AMD EPYC, Intel Xeon).", "LDA single point with optical matrix elements, in VASP, 6 runs (208 atoms): 655 to 1,353 s each on 32 vCPUs (AMD EPYC, Intel Xeon)."]}